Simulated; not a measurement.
{"formula": "Ni2TiSn", "space_group": "Fm-3m", "property": "relaxed structure and ground state", "method": {"name": "r²SCAN", "program": "ABINIT 10.8.3", "in_general": "The crystal is relaxed with density functional theory in ABINIT, a plane-wave PAW code, using r²SCAN, a meta-GGA functional, with spin. DFT starts from a learned potential's guess (PET-MAD or PET-OMat) where that lies near the starting structure, and from the starting structure too where the guess goes far. A few collinear magnetic orders are tried wherever a moment survives, and the relaxation keeps the starting symmetry unless such an order lowers it. All this is at 0 K, for perfectly ordered crystals, without zero-point energy, spin–orbit coupling, a Hubbard U or long-range dispersion forces. ABINIT's PAW files are the JTH set, which was made with PBE.", "caveats": ["Grey tin, the reference for Sn, really lies about 0.02 eV per atom below white tin, the metal (Mehl et al., arXiv:2010.07168), and r²SCAN makes that 0.13. So a metal's formation energy can be about 0.1 eV too high for each Sn atom, as our fit to measured intermetallics also finds, with a wide scatter. That changes its energy above competing phases only as far as elemental Sn is one of those competing phases."]}, "notes": ["Grey tin, the reference for Sn, really lies about 0.02 eV per atom below white tin, the metal (Mehl et al., arXiv:2010.07168), and r²SCAN makes that 0.13. So a metal's formation energy can be about 0.1 eV too high for each Sn atom, as our fit to measured intermetallics also finds, with a wide scatter. That changes its energy above competing phases only as far as elemental Sn is one of those competing phases."], "values": {"volume_Å3_per_atom": 14.02, "density_g_per_cm3": 8.41, "formation_energy_eV_per_atom": -0.428, "band_gap_eV": 0.0, "magnetic_order": "none"}, "structure": {"cell": {"a": 6.076}, "sites": [["Ni", "8c", 0.25, 0.25, 0.25], ["Ti", "4a", 0, 0, 0], ["Sn", "4b", 0.5, 0.5, 0.5]], "relaxed_in": "r²SCAN", "starting_structure": "a measured one from the Crystallography Open Database", "before_relaxation": {"space_group": "Fm-3m", "cell": {"a": 6.089}, "sites": [["Ni", "8c", 0.25, 0.25, 0.25], ["Ti", "4a", 0, 0, 0], ["Sn", "4b", 0.5, 0.5, 0.5]]}}, "measured": ["Measured at an unlisted temperature: a = 6.089 Å (Jeitschko, Metallurgical Transactions 1, 3159, 1970; COD 1538588). The relaxed volume is 0.6% smaller."], "notes_on_the_results": {"notes": ["Relaxed Ni₂TiSn: space group Fm-3m, 4 atoms in the primitive cell, 14.02 Å³ per atom, 8.41 g/cm³", "Neighbours: Ni has 4 Ti at 2.63 Å, 4 Sn at 2.63 Å and 6 Ni at 3.04 Å. Ti has 8 Ni at 2.63 Å and 6 Sn at 3.04 Å. Sn has 8 Ni at 2.63 Å and 6 Ti at 3.04 Å.", "Formation energy: −0.428 eV per atom, from ferromagnetic fcc Ni (space group Fm-3m), ω-Ti (space group P6/mmm, lower in r²SCAN than its usual form) and grey Sn (space group Fd-3m).", "Magnetism: no moments. No lower state came from starting with parallel or opposed spins.", "Band gap (r²SCAN): none, so it is a metal. The density of states at the Fermi level, averaged over about 0.1 eV, is 0.59 per eV per atom."]}, "run_times": {"this_calculation": ["ABINIT, r²SCAN single point, 8 runs (light settings): from 44 s (4 atoms, 432 k-points) to 12 min (8 atoms, 256 k-points, spin-polarised) on 16 vCPUs (Intel Xeon), summing to 23 min.", "The learned potential PET-OMat, finite-difference Hessian to precondition DFT's relaxation, 2 runs (4 atoms): 7 to 8 s each on 4 vCPUs (Intel Xeon).", "ABINIT, r²SCAN relaxation, 2 runs (4 atoms, 2 steps): 76 s (7×7×7 k-mesh) and 4.0 min (2,000 k-points) on 16 vCPUs (Intel Xeon).", "ABINIT, r²SCAN single point with band energies (4 atoms, 9×9×9 k-mesh, bands at 72 k-points): 4.1 min on 16 vCPUs (AMD EPYC).", "Together these used 8.7 vCPU-hours."]}}